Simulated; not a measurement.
{"material": "ZrO2 with Gd on 6.25% of the cation sites and compensating vacancies on 1.56% of the O sites, as a (111) film at 0% biaxial strain", "wanted": "its permittivity, stiffness and piezoelectric constants", "series": ["Fluorite oxides with 2 Gd on cation sites and 1 anion vacancy, in a cell of 32 formula units, as a (111) film at 0% strain: the host changes", "ZrO2 with 2 X on cation sites and 1 anion vacancy, in a cell of 32 formula units, as a (111) film at 0% strain: the element X changes", "ZrO2 with 2n Gd on cation sites and n anion vacancies, in a cell of 32 formula units, as a (111) film at 0% strain: the number n changes", "ZrO2 with 2 Gd on cation sites and 1 anion vacancy, in a cell of 32 formula units, as a (111) film: the strain changes"], "method": "Plane-wave PAW DFT in our DFT code, at 0 K, in a neutral periodic cell of 32 formula units, Zr30Gd2O63, with a smooth cutoff centred at 570 eV (510 in HSE06). Structures were searched with the learned potential PET-MAD, and relaxed on the forces of r²SCAN+rVV10. The cations are in one fixed quasi-random arrangement. Vacancies and guest anions are on the lowest sites that a search of each stress-free phase found. The search for the tetragonal phase leans against forms in which Hf and Zr lose their eighth bond, so such a form can lie lower. The film is a bulk cell with no surfaces, whose plane is held at this strain from the same composition's stress-free polar phase (positive is tensile). It can stretch and shear out of that plane. The other phases are clamped to that plane, each in the lowest of the orientations that fit it best. One that wasn't found may last in an orientation that fits less well. The 4f shell of Gd is held in the core. Values in r²SCAN, PBEsol and LDA are each relaxed again in that functional, on its own lattice. Gaps are between the last filled and the first empty level on four k-points that include Γ, after a search for lower electronic states, and HSE06's are on the r²SCAN+rVV10 structures. Optical permittivities and Born charges are by perturbation theory, on k-points that our DFT code refines. The ions' harmonic response, the stiffness and the Berry phases are by finite differences on the k-point (¼, ¼, ¼).", "definitions": "Permittivities are relative and at fixed strain, stiffnesses are at fixed field, and piezoelectric constants are the proper ones. All are those of one domain, with no part from moving walls, hopping defects or a change of phase. Axes 1, 2 and 3 are x, y and z, which lie along or near each cell's a, b and c. In the polar phase a is the long axis, and c points along the polarisation as counted from the fluorite structure. The tetragonal phase has a cell like the fluorite's, and its fourfold axis is that of its largest shift, which is usually a. d33f is along the normal of the film, with the plane across it clamped. A mean is a third of the trace. Stiffnesses are the slopes of the stress in the strained state, and C13 is that of σ3. The effective polar frequency is that at which one vibration with all the Born charges' strength would give the ions' part of the permittivity. The shifts are means along axis 3, for a field or a strain along it, and linearity is tested only there. Coordinations are Hoppe's effective ones.", "known_errors": ["Mean errors of r²SCAN+rVV10 against measurements at room temperature, with marks that were set beforehand: monoclinic and polar fluorites' static permittivity, 17% on 4 values (mark 25%); bulk yttria-stabilised zirconia's static permittivity, 21% on 4 values (mark 20%) and 44% on 1 change with doping, which misses; doped tetragonal and cubic films' static permittivity, 41% on 6 values (mark 25%), which misses; yttria-stabilised zirconia's optical permittivity, 9% on 1 value (mark 10%).", "For HfO2 and its alloys alone, the sizes were off by these amounts: static permittivity −31 to +145% (8 values).", "For ZrO2 and its alloys alone, the sizes were off by these amounts: static permittivity −11 to +27% (6 values); optical permittivity +9% (1 value).", "Laboratories differ by up to about half on these permittivities. Stiffnesses, piezoelectric constants, strained films and uncompensated vacancies weren't checked against measurements.", "Against denser k-meshes, in one or two doped cells, the semilocal permittivities, stiffnesses and e33 moved by 0.2% at most, and the shears' e by under 2%, but the one k-point splits tetragonal HfO2's two equal principal values by up to 6%.", "In 16 polar cells VASP, along our DFT code's patterns of shifts, differed on average by 2.9% in the ions' part of ε33, 3.7% in e33 and 0.6% in C33.", "In 3 doped hafnias, the standard deviation between two or three quasi-random arrangements was 0 to 2% in the monoclinic phase's mean static permittivity, 1 to 5% in the polar one's, 18 to 39% in the tetragonal one's and 7 to 43% in e33.", "In 5 doped zirconias, the standard deviation between two or three quasi-random arrangements was 0 to 1% in the monoclinic phase's mean static permittivity, 1 to 10% in the polar one's, 2 to 7% in the tetragonal one's and 3 to 32% in e33."], "phases": {"polar orthorhombic (Pca2₁)": {"mean_static_permittivity": {"r²SCAN+rVV10": 26.7, "r²SCAN": 27.3, "PBEsol": 27.8, "LDA": 27.8}, "static_permittivity_normal_to_the_film": {"r²SCAN+rVV10": 25.9, "r²SCAN": 26.5, "PBEsol": 27.0, "LDA": 26.8}, "static_permittivity_11_22_33": {"r²SCAN+rVV10": [21.3, 27.1, 31.7], "r²SCAN": [21.8, 28.1, 31.9], "PBEsol": [22.5, 29.0, 31.9], "LDA": [21.3, 27.3, 34.9]}, "mean_optical_permittivity": {"r²SCAN+rVV10": 4.98, "r²SCAN": 4.95, "PBEsol": 5.42, "LDA": 5.41}, "e33_C_per_m2": {"r²SCAN+rVV10": -1.08, "r²SCAN": -0.88, "PBEsol": -0.99, "LDA": -1.08}, "e31_C_per_m2": {"r²SCAN+rVV10": -0.73, "r²SCAN": -1.07, "PBEsol": -0.68, "LDA": 0.44}, "e32_C_per_m2": {"r²SCAN+rVV10": -1.63, "r²SCAN": -1.57, "PBEsol": -1.48, "LDA": -1.48}, "e15_C_per_m2": {"r²SCAN+rVV10": -0.03, "r²SCAN": -0.09, "PBEsol": -0.04, "LDA": 0.09}, "e24_C_per_m2": {"r²SCAN+rVV10": 0.86, "r²SCAN": 0.85, "PBEsol": 0.89, "LDA": 0.98}, "d33f_pm_per_V": {"r²SCAN+rVV10": -1.12, "r²SCAN": -1.22, "PBEsol": -0.92, "LDA": -0.03}, "C11_C22_C33_GPa": {"r²SCAN+rVV10": [352, 378, 383], "r²SCAN": [336, 376, 383], "PBEsol": [343, 366, 370], "LDA": [360, 388, 390]}, "C23_C13_C12_GPa": {"r²SCAN+rVV10": [132, 115, 147], "r²SCAN": [131, 107, 137], "PBEsol": [130, 115, 144], "LDA": [142, 131, 163]}, "C44_C55_C66_GPa": {"r²SCAN+rVV10": [75, 75, 110], "r²SCAN": [74, 71, 106], "PBEsol": [70, 72, 105], "LDA": [72, 76, 112]}, "gap_eV": {"r²SCAN+rVV10": 3.96, "r²SCAN": 4.0, "PBEsol": 3.51, "LDA": 3.52, "HSE06": 5.05}, "lattice_constants_A": {"r²SCAN+rVV10": [5.274, 5.086, 5.137], "r²SCAN": [5.288, 5.098, 5.15], "PBEsol": [5.258, 5.075, 5.124], "LDA": [5.211, 5.042, 5.085]}, "what_explains_them_in_r²SCAN+rVV10": {"angles_deg": [89.9, 89.9, 90.0], "volume_per_cation_site_A3": 34.45, "density_g_per_cm3": 6.114, "by_element": {"Gd": {"coordination": 6.9, "bond_A": 2.325, "bader_charge_e": 2.22, "mean_born_charge_e": 4.06, "shift_against_O_pm_per_MV_per_cm": 1.4, "shift_against_O_pm_per_percent_of_strain": -1.43}, "Zr": {"coordination": 6.6, "bond_A": 2.144, "bader_charge_e": 2.69, "mean_born_charge_e": 5.35, "shift_against_O_pm_per_MV_per_cm": 1.16, "shift_against_O_pm_per_percent_of_strain": -0.87}, "O": {"coordination": 3.4, "bond_A": 2.149, "bader_charge_e": -1.35, "mean_born_charge_e": -2.68}}, "mean_stress_in_the_plane_GPa": 0.5, "anions'_mean_polar_shift_A": 0.259, "vacancies'_and_guest_anions'_sites": [{"what": "anion vacancy", "bonded_sites": ["Zr", "Zr", "Zr"], "nearest_dopant_A": 4.4}], "effective_polar_frequency_per_cm": 287, "ions'_part_of_the_permittivity_33": {"linear": 26.8, "between fields of ±1 MV/cm": 27.0}, "with_the_ions_clamped": {"e33_C_per_m2": 0.61, "C33_GPa": 420}, "ions'_part_of_e33_C_per_m2": {"linear": -1.68, "between strains of ±0.5%": -1.69}}}, "tetragonal (P4₂/nmc)": {"orientation": "It has its fourfold axis at about 55° to the film's normal.", "mean_static_permittivity": {"r²SCAN+rVV10": 41.4, "r²SCAN": 46.0, "PBEsol": 43.7, "LDA": 37.0}, "static_permittivity_normal_to_the_film": {"r²SCAN+rVV10": 39.4, "r²SCAN": 43.2, "PBEsol": 41.2, "LDA": 34.5}, "static_permittivity's_principal_values": {"r²SCAN+rVV10": [20.8, 50.8, 52.7], "r²SCAN": [20.7, 56.1, 61.2], "PBEsol": [22.4, 53.1, 55.6], "LDA": [23.1, 42.2, 45.6]}, "mean_optical_permittivity": {"r²SCAN+rVV10": 5.04, "r²SCAN": 5.01, "PBEsol": 5.51, "LDA": 5.51}, "gap_eV": {"r²SCAN+rVV10": 4.53, "r²SCAN": 4.54, "PBEsol": 3.97, "LDA": 3.93, "HSE06": 5.66}, "lattice_constants_A": {"r²SCAN+rVV10": [5.207, 5.1, 5.113], "r²SCAN": [5.228, 5.111, 5.123], "PBEsol": [5.186, 5.087, 5.1], "LDA": [5.127, 5.05, 5.065]}, "share_of_Hf_and_Zr_with_eight_bonds_of_those_that_vacancies_allow": {"r²SCAN+rVV10": 0.99, "r²SCAN": 0.99, "PBEsol": 0.99, "LDA": 0.99}, "what_explains_them_in_r²SCAN+rVV10": {"angles_deg": [90.0, 90.9, 90.7], "volume_per_cation_site_A3": 33.93, "density_g_per_cm3": 6.208, "by_element": {"Gd": {"coordination": 7.8, "bond_A": 2.344, "bader_charge_e": 2.22, "mean_born_charge_e": 4.06, "shift_against_O_pm_per_MV_per_cm": 1.53}, "Zr": {"coordination": 6.7, "bond_A": 2.156, "bader_charge_e": 2.69, "mean_born_charge_e": 5.42, "shift_against_O_pm_per_MV_per_cm": 1.88}, "O": {"coordination": 3.4, "bond_A": 2.165, "bader_charge_e": -1.35, "mean_born_charge_e": -2.71}}, "mean_stress_in_the_plane_GPa": 0.6, "anions'_mean_tetragonal_shift_along_a_b_c_A": [0.23, 0.0, 0.05], "vacancies'_and_guest_anions'_sites": [{"what": "anion vacancy", "bonded_sites": ["Zr", "Zr", "Zr", "Zr"], "nearest_dopant_A": 4.1}], "effective_polar_frequency_per_cm": 224, "ions'_part_of_the_permittivity_33": {"linear": 46.5, "between fields of ±1 MV/cm": 46.7}}}, "monoclinic (P2₁/c)": {"not_found": "It relaxed to a structure nearer to the tetragonal phase. It ended 0.15 Å rms from the pure tetragonal phase, with 0 atoms over 0.7 Å from its sites, and 11% of the way to the polar phase."}}, "r²SCAN+rVV10_structure_of_the_polar_phase": {"cell_A": [[10.547, -0.003, 0.025], [-0.006, 10.173, 0.025], [-0.006, -0.003, 10.274]], "fractional_positions": {"Gd": "0.9931 0.9926 0.9890; 0.7635 0.4940 0.7504", "Zr": "0.9828 0.9952 0.4963; 0.9981 0.7619 0.7374; 0.0137 0.7591 0.2472; 0.9880 0.4926 0.0029; 0.9854 0.4900 0.4984; 0.0141 0.2586 0.7485; 0.0148 0.2606 0.2488; 0.7597 0.9949 0.7452; 0.7672 0.9929 0.2472; 0.7320 0.7618 0.0030; 0.7324 0.7601 0.4979; 0.7656 0.4932 0.2484; 0.7364 0.2607 0.0024; 0.7331 0.2573 0.4962; 0.4854 0.9961 0.0022; 0.4829 0.9893 0.5028; 0.5134 0.7603 0.7567; 0.5159 0.7579 0.2538; 0.4848 0.4934 0.0021; 0.4880 0.4905 0.5003; 0.5181 0.2535 0.7523; 0.5153 0.2582 0.2498; 0.2637 0.9867 0.7506; 0.2664 0.9928 0.2548; 0.2462 0.7620 0.0156; 0.2335 0.7568 0.5018; 0.2729 0.4727 0.7409; 0.2657 0.4924 0.2558; 0.2342 0.2599 0.0050; 0.2337 0.2522 0.4966", "O": "0.8544 0.8526 0.8641; 0.8781 0.8605 0.6166; 0.8647 0.8570 0.3718; 0.8812 0.8511 0.1250; 0.9529 0.5956 0.8284; 0.8318 0.6035 0.5653; 0.9354 0.5910 0.3182; 0.8191 0.5917 0.0680; 0.8773 0.3469 0.8799; 0.8887 0.3526 0.6181; 0.8633 0.3602 0.3740; 0.8843 0.3606 0.1276; 0.9304 0.0860 0.7944; 0.8109 0.0882 0.5605; 0.9331 0.0928 0.3191; 0.8140 0.0960 0.0738; 0.6121 0.9003 0.8754; 0.6286 0.8885 0.6263; 0.6137 0.8934 0.3761; 0.6330 0.8954 0.1260; 0.6603 0.6603 0.8400; 0.5734 0.6500 0.5842; 0.6820 0.6583 0.3251; 0.5672 0.6572 0.0811; 0.6077 0.3895 0.8786; 0.6287 0.3839 0.6182; 0.6146 0.3938 0.3712; 0.6350 0.3953 0.1248; 0.6838 0.1609 0.8230; 0.5669 0.1512 0.5751; 0.6809 0.1594 0.3187; 0.5655 0.1620 0.0717; 0.3662 0.8605 0.8810; 0.3796 0.8525 0.6275; 0.3641 0.8563 0.3773; 0.3882 0.8598 0.1292; 0.3952 0.6058 0.8350; 0.3222 0.5889 0.5750; 0.4328 0.5934 0.3288; 0.3214 0.5946 0.0842; 0.3682 0.3516 0.8723; 0.3834 0.3523 0.6255; 0.3658 0.3560 0.3757; 0.3856 0.3597 0.1245; 0.4289 0.0900 0.8211; 0.3149 0.0879 0.5753; 0.4317 0.0927 0.3268; 0.3181 0.0934 0.0768; 0.1274 0.8449 0.8641; 0.1286 0.8942 0.6215; 0.1139 0.8913 0.3744; 0.1438 0.8902 0.1286; 0.0811 0.6476 0.5904; 0.1809 0.6561 0.3297; 0.0763 0.6583 0.0710; 0.1259 0.3996 0.8722; 0.1360 0.3859 0.6221; 0.1157 0.3917 0.3747; 0.1374 0.4002 0.1263; 0.1724 0.1435 0.8347; 0.0671 0.1580 0.5683; 0.1819 0.1573 0.3235; 0.0713 0.1726 0.0780"}}, "run_times": ["one phase's search with PET-MAD, and its r²SCAN+rVV10 relaxations in our DFT code, 3 runs (95 atoms): 786 to 901 s each on 4 vCPUs (AMD EPYC).", "one phase's search with PET-MAD, and its r²SCAN+rVV10 relaxations in our DFT code, 3 runs (95 atoms): 979 to 1,128 s each on 8 vCPUs (AMD EPYC).", "one phase's r²SCAN+rVV10 relaxations in our DFT code as a clamped film, with starts and steps from PET-MAD, 3 runs (95 atoms): 128 to 1,058 s each on 8 vCPUs (AMD EPYC, Intel Xeon).", "r²SCAN+rVV10 relaxations and responses to fields and strains, for 2 phases, in our DFT code (95 atoms): 2,152 s on 16 vCPUs (Intel Xeon).", "the phases relaxed again in r²SCAN, in our DFT code, with steps from PET-MAD (95 atoms): 169 s on 8 vCPUs (Intel Xeon).", "r²SCAN relaxations and responses to fields and strains, for 2 phases, in our DFT code (95 atoms): 1,408 s on 16 vCPUs (AMD EPYC).", "the phases relaxed again in PBEsol, in our DFT code, with steps from PET-MAD (95 atoms): 194 s on 8 vCPUs (Intel Xeon).", "PBEsol relaxations and responses to fields and strains, for 2 phases, in our DFT code (95 atoms): 963 s on 16 vCPUs (AMD EPYC).", "the phases relaxed again in LDA, in our DFT code, with steps from PET-MAD (95 atoms): 103 s on 8 vCPUs (AMD EPYC).", "LDA relaxations and responses to fields and strains, for 2 phases, in our DFT code (95 atoms): 695 s on 16 vCPUs (AMD EPYC).", "HSE06 single points in our DFT code, with a search for lower electronic states (95 atoms): 20 s on one H100."]}